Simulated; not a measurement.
{"formula": "La2Zr2O7", "space_group": "Fd-3m", "property": "relaxed structure and ground state", "method": {"name": "MS2", "program": "VASP 6.6.1", "in_general": "The crystal is relaxed with density functional theory in VASP, a plane-wave PAW code, using MS2, a meta-GGA functional, with spin. DFT starts from a learned potential's guess (PET-MAD or PET-OMat) where that lies near the starting structure, and from the starting structure too where the guess goes far. A few collinear magnetic orders are tried wherever a moment survives, and the relaxation keeps the starting symmetry unless such an order lowers it. All this is at 0 K, for perfectly ordered crystals, without zero-point energy, spin–orbit coupling, a Hubbard U or long-range dispersion forces. VASP gives the energies, forces and stresses, and our own optimiser moves the atoms and the cell, with the stress corrected for the finite cutoff. In our tests, runs on one structure settled in states up to 0.17 eV per atom apart, and volumes were up to 8% too small."}, "structure": {"origin_choice": 2, "cell": {"a": 10.777}, "sites": [["La", "16c", 0, 0, 0], ["Zr", "16d", 0.5, 0.5, 0.5], ["O", "8a", 0.125, 0.125, 0.125], ["O", "48f", 0.4175, 0.125, 0.125]], "relaxed_in": "MS2", "starting_structure": "a measured one from the Crystallography Open Database", "before_relaxation": {"space_group": "Fd-3m", "origin_choice": 2, "cell": {"a": 10.786}, "sites": [["La", "16c", 0, 0, 0], ["Zr", "16d", 0.5, 0.5, 0.5], ["O", "8a", 0.125, 0.125, 0.125], ["O", "48f", 0.42, 0.125, 0.125]]}}, "values": {"volume_Å3_per_atom": 14.22, "density_g_per_cm3": 6.07, "formation_energy_eV_per_atom": -3.607, "band_gap_eV": 4.25, "least_direct_gap_eV": 4.25, "magnetic_order": "none"}, "measured": ["Measured at an unlisted temperature: a = 10.786 Å (Deiseroth and Müller-Buschbaum, Zeitschrift für anorganische und allgemeine Chemie, 1970; COD 2002248). The relaxed volume is 0.2% smaller. In the measured cell, the relaxed fractional coordinates put every atom within 0.03 Å of its measured place."], "notes_on_the_results": {"notes": ["Relaxed La₂Zr₂O₇: space group Fd-3m, 22 atoms in the primitive cell, 14.22 Å³ per atom, 6.07 g/cm³", "Neighbours: La has 8 O (2 at 2.33 and 6 at 2.62 Å, the nearest two 180° apart). Zr has 6 O at 2.10 Å [ZrO₆ octahedron, angles 82 to 98°]. O1 has 4 La at 2.33 Å. O2 has 2 Zr at 2.10 Å (130° apart) and 2 La at 2.62 Å. The shortest La–La distance is 3.81 Å, La–Zr 3.81 Å and Zr–Zr 3.81 Å.", "Formation energy: −3.607 eV per atom, from double hcp La (space group P6_3/mmc), hcp Zr (space group P6_3/mmc) and O₂ molecules.", "Magnetism: no moments survive from a start with parallel spins.", "Band gap (MS2): 4.25 eV, direct, at Γ."]}, "run_times": {"this_calculation": ["VASP, MS2 single point, 2 runs (22 atoms): 8.4 min (4×4×4 k-mesh) and 9.9 min (16 k-points, spin-polarised, light settings) on 4 vCPUs.", "The learned potential PET-OMat, finite-difference Hessian to precondition DFT's relaxation (22 atoms): 8 s on 4 vCPUs (Intel Xeon).", "VASP, MS2 relaxation (22 atoms, 16 k-points, 3 steps): 7.7 min on 4 vCPUs (Intel Xeon).", "VASP, MS2 single point with band energies (22 atoms, 3×3×3 k-mesh, bands at 25 k-points): 15 min on 4 vCPUs (Intel Xeon).", "Together these used 2.7 vCPU-hours."]}}